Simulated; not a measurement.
{"formula": "BaGe4O9", "space_group": "P321", "property": "point defect", "of": {"defect": "As on Ge's site", "site": ["Ge", "2d", "1/3", "2/3", 0.1011]}, "method": {"name": "HSE06 supercell at one k-point, with the atoms held where r²SCAN left them after a search in PBEsol, and corrected for its size", "program": "VASP 6.6.1, with our DFT code for the band gap and the permittivities, and pydefect 0.10.1 for the correction", "known_error": "Twenty donors' levels were 0.13 eV from measured ones on average, but the eight deeper than 0.1 eV were 0.3 off and the worst 1.2."}, "notes": ["Only the nearest neighbours are listed, so longer bonds may be left out.", "The remaining notes are on the crystal's structure and ground state.", "The gap in r²SCAN is typically 20 to 30% too narrow, by our tests."], "caution": "Some of these results are doubtful; see the notes after them.", "structure": {"cell": {"a": 11.649, "c": 4.755}, "sites": [["Ba", "3e", 0.332, 0, 0], ["Ge", "1a", 0, 0, 0], ["Ge", "2d", "1/3", "2/3", 0.1011], ["Ge", "3f", 0.821, 0, 0.5], ["Ge", "6g", 0.1498, 0.6625, 0.5916], ["O", "3f", 0.5179, 0, 0.5], ["O", "6g", 0.0636, 0.1519, 0.2352], ["O", "6g", 0.1115, 0.7868, 0.6916], ["O", "6g", 0.182, 0.5885, 0.8753], ["O", "6g", 0.2501, 0.5137, 0.3256]], "relaxed_in": "r²SCAN", "starting_structure": "a calculated one from the Materials Project"}, "values": {"host_band_gap_eV": 5.2, "stable_charges": null, "transition_levels": [{"charges": "+1/-1", "above_valence_band_eV": null, "below_conduction_band_eV": null}]}, "ground_state": {"method": "r²SCAN", "program": "our DFT code", "energy_above_hull_meV_per_atom": 0, "magnetic_order": "none"}, "notes_on_the_results": {"notes": ["Charges from +1 to −1 were calculated, in a supercell of 84 atoms whose images lie 9.5 Å apart. There, at one mean-value k-point, away from Γ, VASP relaxed 13 defect structures with PBEsol, and then, with r²SCAN, the best at each charge that the defect held. A relaxation stops, often at its first step in the second functional, once it is predicted to gain under 4 meV more in the first or 8 meV in the second, and that gain is counted. One that runs out of steps may have up to 50 meV left. The size correction (after Kumagai and Oba) uses a static permittivity of 9.8 to 12.0 by axis. Of three sites it is on the one that is lowest at a charge of +1, by 0.21 and 0.37 eV in PBEsol. Its other charges were started only there, and on another site its levels may differ. Of the six sites that Ge has, only three were calculated.", "VASP then ran HSE06 on three of the defect's structures and on the perfect cell, with the atoms held. Those are the states that were stable in r²SCAN or might become so, and the hybrid hasn't tested any other charge. The valence-band top is the perfect cell's highest level, moved by r²SCAN's step from its k-point to the true top, and the gap of 5.2 eV is HSE06's by our DFT code.", "As the Fermi level rises through the gap, the defect's charge seems to go from +1 to −1. (+1/−1) isn't settled: at a charge of 0, the study in r²SCAN, with self-interaction taken out, traps its electron, and the hybrid binds it less than that study does, and by under 0.6 eV if at all, on a structure from that study. Whatever that state's energy, the charges +1 and −1 cross 4.80 eV above the valence-band top and 0.40 eV below the conduction-band bottom, so the donor level is at least that deep. The charge of −1 may not be stable at all, since the state at a charge of 0 may lie lower.", "Counting from the valence-band top, the study from r²SCAN's energies, in the same gap, has (+1/0) at 4.59 eV; (0/−1) at 4.72 eV. That study's energy at a charge of 0 isn't plain r²SCAN's, whose self-interaction tends to spread a carrier. The trapped electron's energy is taken from its orbital, as calculated in the same structure without that carrier. Not all of that study's levels are settled.", "At a charge of +1, it has 6 O at 1.82 Å, where Ge had 6 O at 1.87 Å. At a charge of −1, it has 6 O at 1.91 to 2.28 Å, where Ge had 6 O at 1.87 Å.", "With self-interaction taken out, the study in r²SCAN traps an electron 0.61 eV from the conduction-band bottom, at a charge of 0. Methods can differ by half an eV or more on such a carrier, even on one structure.", "These further numbers aren't settled. A state at a charge of 0 isn't counted, since a carrier is bound less than in r²SCAN with its self-interaction taken out. If it is counted, then by HSE06's own states, at +1, 0 and −1, (+1/0) lies 0.08 eV inside the conduction band.", "HSE06 often makes so wide a gap too narrow, by a few tenths of an eV or, in the widest, by over 2 eV, so levels may lie further from one edge or both than is given, and one just inside the true gap may be missed.", "The remaining notes are on the crystal's structure and ground state.", "The crystal's relaxation began in space group P3 with 42 atoms in the primitive cell, and ended within 0.03 Å of the higher symmetry of space group P321."]}, "run_times": {"this_property": ["Our DFT code, r²SCAN single point (42 atoms, 20 k-points): 30 s on 4 vCPUs (AMD EPYC).", "Our DFT code, r²SCAN single point (42 atoms, 81 k-points): 27 s on 16 vCPUs (AMD EPYC).", "Our DFT code, HSE06 single point with band energies (42 atoms, 16 k-points, bands at 2 k-points): 5.9 min on 16 vCPUs (AMD EPYC).", "Our DFT code, r²SCAN single point with band energies (42 atoms, 45 k-points, bands at 4 k-points): 21 s on 16 vCPUs (AMD EPYC).", "Our DFT code, r²SCAN DFPT Γ-point phonons, permittivity and Born charges with their ground state (42 atoms, 20 k-points, further k-points of its own for the field's response): 5.1 min on 16 vCPUs (AMD EPYC).", "pydefect, finite-size charge corrections, 21 runs: 2 to 3 s each on 4 vCPUs (AMD EPYC), summing to 48 s.", "Its runs, timed or not, include those on the perfect crystal, and the semilocal search for the defect's structures."]}}